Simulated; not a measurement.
{"formula": "Ag3OsBr2F6", "space_group": "C2/m", "property": "band gap", "method": {"name": "HSE06, without phonons or spin–orbit coupling", "program": "dft", "known_error": "In our one test on a magnet of a 4d or 5d metal HSE06's gap was about 2 eV wider than the measured one, and in 44 magnetic insulators of 3d metals it missed by 0.7 eV on average."}, "notes": ["Whether the gap is direct is judged in the zone of the magnetic cell, which is twice as large as the crystal's primitive cell and folds its bands.", "Spin–orbit coupling, which is left out, may change this gap.", "The remaining notes are on the crystal's structure and ground state.", "The magnetic orders were compared without spin–orbit coupling, which is strong on Os, and can change which is lowest.", "r²SCAN can choose the wrong magnetic order, or give one to a crystal that really has none."], "values": {"band_gap_eV": 1.97, "gap_type": "indirect", "least_direct_gap_eV": 2.0, "band_gap_with_spin_orbit_eV": null}, "structure": {"cell": {"a": 13.687, "b": 7.046, "c": 4.649, "beta": 91.29}, "sites": [["Ag", "2a", 0, 0, 0], ["Ag", "4f", 0.25, 0.25, 0.5], ["Os", "2d", 0, 0.5, 0.5], ["Br", "4i", 0.1867, 0, 0.1353], ["F", "4i", 0.3876, 0, 0.7289], ["F", "8j", 0.0603, 0.3069, 0.725]], "relaxed_in": "r²SCAN", "starting_structure": "a calculated one from the Alexandria database"}, "ground_state": {"method": "r²SCAN", "program": "dft", "energy_above_hull_meV_per_atom": 0, "band_gap_eV": 1.09, "band_gap_with_spin_orbit_eV": 0.86, "magnetic_order": "antiferromagnetic"}, "notes_on_the_results": {"notes": ["HSE06 with spin–orbit coupling isn't set up here for magnets. The change that the coupling makes in r²SCAN would leave a gap of 1.74 eV, but what it does to this partly filled shell there needn't hold in HSE06."]}, "run_times": {"this_property": ["HSE06 single point with band energies (24 atoms, 3×3×3 k-mesh, bands at 6 k-points, spin-polarised): 55 s on 16 vCPUs (AMD EPYC)."]}}